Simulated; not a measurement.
{"formula": "NaNi2AtO6", "space_group": "R3", "property": "orbital make-up of the electronic states", "method": {"name": "r²SCAN+U (U = 2.4 eV on Ni), with Löwdin's projections of the states", "program": "our DFT code", "known_error": "In our tests on eleven compounds of Cr to Ni, VASP's U, which acts on other orbitals than our DFT code's, gave the d states 1 to 9 points more of the valence edge, in one made the lowest empty state another band's, and moved the d states' centre up by up to 0.4 eV and the anion's p down by up to 0.6 in the five where those were compared, while another choice of orbitals often changes a share by 10 to 60% of itself."}, "notes": ["Our DFT code projects the states on free atoms' orbitals, made orthogonal by Löwdin's method, and our own script averages over energy, so counts and shares are approximate.", "A shell's centre is the mean energy of the middle 80% of its filled states, over all its element's atoms, and its marks are the means around their 10% and 90% points. Its count includes its share of the bonds, so a formally empty shell has one too.", "What a shell has below the lowest energy that is counted, as in the 2s bands of N, O and F, is left out, so its count can be short.", "Energies are from the valence-band top, and states are counted down to −12 eV. A shell may have gaps between its marks, so its centre is a mean and needn't be a level. Weight in a distant band can pull a mark far out, and the centre too.", "The U lowers the filled states of the shell that it acts on and raises the empty ones, so these figures depend on its size.", "The shares of the highest filled and the lowest empty state are means over any states that are degenerate with them. Those within 0.3 eV can differ, since a flatter band nearby can outweigh that state.", "The rest of the states lies in shells that aren't named, such as most elements' outer s, or in no orbital, as between the atoms. Most metals' empty p shells aren't projected on, so their neighbours' counts and shares take in part of that weight.", "These states are calculated without spin–orbit coupling, which would split At 6p.", "The remaining notes are on the crystal's structure and ground state.", "Nearly all the compounds of At from which the hull is built are copies of like elements' compounds, so a missing competing phase is likelier than usual.", "Spin–orbit coupling, left out unless a result names it, is strong in At. In our r²SCAN tests it raised four astatides' formation energies by 0.2 eV per At atom, lowered KAtF₄'s by as much, and narrowed the astatides' gaps by up to 0.9 eV.", "In our tests on oxides of divalent Mn or Ni, the gap in r²SCAN with a U was mostly too narrow, by up to 1.8 eV.", "r²SCAN+U can choose the wrong magnetic order, or give one to a crystal that really has none."], "structure": {"cell": {"a": 5.289, "c": 14.428}, "sites": [["Na", "3a", 0, 0, 0], ["Ni", "3a", 0, 0, 0.2061], ["Ni", "3a", 0, 0, 0.7151], ["At", "3a", 0, 0, 0.518], ["O", "9b", -0.0001, 0.3235, 0.1185], ["O", "9b", 0.0704, 0.7116, 0.2759]], "relaxed_in": "r²SCAN+U (U = 2.4 eV on Ni)", "starting_structure": "a guess, made by putting other elements into another crystal's structure, with its cell estimated from like compounds, by learned potentials and a fit to DFT's volumes"}, "values": {"filled_shells": {"Ni 3d": {"electrons_per_atom": 8.2, "centre_eV": -2.61, "lower_mark_eV": -5.0, "upper_mark_eV": -0.7}, "At 6p": {"electrons_per_atom": 1.6, "centre_eV": -5.89, "lower_mark_eV": -6.4, "upper_mark_eV": -3.2}, "O 2p": {"electrons_per_atom": 5.0, "centre_eV": -2.62, "lower_mark_eV": -5.7, "upper_mark_eV": -0.6}}, "shares_within_0.3_eV_of_the_valence_band_top_percent": {"O 2p": 70, "Ni 3d": 27, "the rest": 2}, "shares_within_0.3_eV_of_the_conduction_band_bottom_percent": {"O 2p": 64, "Ni 3d": 6, "At 6p": 2, "the rest": 29}, "shares_of_the_highest_filled_state_percent": {"O 2p": 73, "Ni 3d": 25, "the rest": 2}, "shares_of_the_lowest_empty_state_percent": {"O 2p": 59, "Ni 3d": 5, "At 6p": 2, "the rest": 34}}, "ground_state": {"method": "r²SCAN+U", "program": "our DFT code", "energy_above_hull_meV_per_atom": 77, "magnetic_order": "ferrimagnetic"}, "notes_on_the_results": {"notes": ["The remaining notes are on the crystal's structure and ground state.", "Its opposed Ni moments are equal, as in an antiferromagnet, and it counts as ferrimagnetic only because no symmetry relates their sites."]}, "run_times": {"this_property": ["Our DFT code, r²SCAN+U single point with density of states (10 atoms, 7×7×7 k-mesh, 13×13×13 k-mesh for the density of states, spin-polarised): 99 s on 16 vCPUs (Intel Xeon)."]}}